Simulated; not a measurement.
{"formula": "Sr2SiTe2S2", "space_group": "P2_1/m", "property": "relaxed structure and formation energy", "method": {"name": "r²SCAN+rVV10", "program": "dft", "known_error": "On compounds with a large volume per atom in our tests, it missed measured formation enthalpies by 0.06 eV per atom and volumes by 1.7% on average. Its competing phases and elements may have used any of our builds. Put on one zero, their energies agreed within 0.13 meV per atom in nine of ten, but about one magnetic run in fifty ended in another state."}, "notes": ["A learned potential took the relaxation's first steps, and DFT finished it. No distortion of lower symmetry was looked for, except any that an order of spins or orbitals brings, so the crystal may be unstable against one.", "The values with spin–orbit coupling rest on a further run, with no atom moved. All the others leave it out.", "The hull is built from a list of measured and predicted phases of these elements, in the same method. Most of those were relaxed by a learned potential and then loosely by DFT, which in a few left the potential's cell as it was.", "A label such as Sr1 counts that element's sites, in the structure's order.", "Our list of phases has no other structure of this formula, so none was compared.", "The gap in r²SCAN+rVV10 is typically 20 to 30% too narrow, by our tests."], "structure": {"cell": {"a": 7.127, "b": 6.79, "c": 8.57, "beta": 107.42}, "sites": [["Sr", "2e", 0.2045, 0.25, 0.05], ["Sr", "2e", 0.217, 0.25, 0.5551], ["Si", "2e", 0.7834, 0.25, 0.6945], ["Te", "2e", 0.6057, 0.25, 0.9052], ["Te", "2e", 0.6044, 0.25, 0.3969], ["S", "4f", 0.0197, 0.5058, 0.2555]], "relaxed_in": "r²SCAN+rVV10", "before_relaxation": {"source": "a guess, made by putting other elements into another crystal's structure, and relaxing or resizing it with learned potentials", "space_group": "P2_1/m", "cell": {"a": 7.158, "b": 6.825, "c": 8.589, "beta": 107.31}, "sites": [["Sr", "2e", 0.2045, 0.25, 0.0504], ["Sr", "2e", 0.2155, 0.25, 0.5531], ["Si", "2e", 0.7836, 0.25, 0.6964], ["Te", "2e", 0.6026, 0.25, 0.9039], ["Te", "2e", 0.6062, 0.25, 0.3997], ["S", "4f", 0.0196, 0.5069, 0.2539]]}}, "values": {"formation_energy_eV_per_atom": -1.532, "energy_above_hull_meV_per_atom": 0, "cohesive_energy_eV_per_atom": 4.37, "band_gap_eV": 1.32, "gap_is_direct": false, "least_direct_gap_eV": 1.72, "density_g_per_cm3": 4.39, "volume_Å3_per_atom": 28.26, "magnetic_order": "none", "formation_energy_with_spin_orbit_eV_per_atom": -1.527, "band_gap_with_spin_orbit_eV": 1.24, "least_direct_gap_with_spin_orbit_eV": 1.65, "dimensions_of_bonding": 3, "is_polar": false, "nearest_neighbours_Å": {"Si–S": 2.13, "Si–Te": 2.49, "Sr–S": 3.04}, "neighbours": {"Sr1": "4 S (2 at 3.04 and 2 at 3.11 Å), 4 Te (1 at 3.44, 1 at 3.45 and 2 at 3.63 Å) and 1 Si at 3.58 Å [1 more Te at 4.07 Å]", "Sr2": "4 S (2 at 3.07 and 2 at 3.14 Å) and 4 Te (2 at 3.42 and 2 at 3.61 Å) [1 more Te at 4.17 Å]", "Si": "2 S at 2.13 Å (102° apart) and 2 Te at 2.49 and 2.50 Å [SiS₂Te₂ tetrahedron, angles 102 to 122°]", "Te1": "1 Si at 2.50 Å and 4 Sr (1 at 3.42, 1 at 3.44 and 2 at 3.63 Å)", "Te2": "1 Si at 2.49 Å and 4 Sr (1 at 3.42, 1 at 3.45 and 2 at 3.61 Å)", "S": "1 Si at 2.13 Å and 4 Sr at 3.04 to 3.14 Å"}, "lowest_mixture_of_other_formulas": [{"formula": "Sr2SiS4", "space_group": "P2_1/m", "share_of_atoms": 0.5, "formation_energy_eV_per_atom": -1.84, "structure_is_from": "the Materials Project"}, {"formula": "SrTe", "space_group": "Fm-3m", "share_of_atoms": 0.286, "formation_energy_eV_per_atom": -2.04, "structure_is_from": "the Materials Project"}, {"formula": "SiTe2", "space_group": "P2_1/c", "share_of_atoms": 0.214, "formation_energy_eV_per_atom": -0.082, "structure_is_by_analogy": true}], "energy_above_that_mixture_meV_per_atom": -11}, "notes_on_the_results": {"notes": ["Through its 4 Te and 4 S, Sr1 shares faces with 2 Sr, edges with 6 Sr and 3 Si, and corners with 6 Sr and 2 Si. Through its 4 Te and 4 S, Sr2 shares faces with 2 Sr, edges with 6 Sr and 4 Si, and corners with 6 Sr. Through its 2 Te and 2 S, Si shares edges with 7 Sr, and corners with 2 Sr.", "The formation energy is relative to fcc Sr (ferromagnetic in r²SCAN+rVV10, unlike the real metal; the moments lower that metal by about 8 meV per Sr atom), diamond Si, trigonal Te and orthorhombic S₈.", "The relaxed crystal is itself among the listed phases, one built by analogy with a form of Ba₂SiTe₂S₂.", "No moments survive from a start with parallel spins.", "The band gap is indirect, from Γ to the zone-boundary point k = (0.5, 0, 0). The least direct gap lies at a point near k = (0.25, 0, 0). Here k is in the reciprocal axes of the conventional cell."]}, "run_times": {"relaxation_and_ground_state": ["The learned potential PET-MAD, first guess at the structure, which DFT may not use (14 atoms): 13 s on 4 vCPUs (AMD EPYC).", "r²SCAN+rVV10 single point, 2 runs (14 atoms): 11 s (3×3×3 k-mesh) and 21 s (24 k-points, spin-polarised) on 4 vCPUs (AMD EPYC).", "r²SCAN+rVV10 single point (14 atoms, 96 k-points): 9 s on 16 vCPUs (AMD EPYC).", "r²SCAN+rVV10 relaxation (14 atoms, 24 k-points, 6 steps): 7 s on 16 vCPUs (AMD EPYC).", "r²SCAN+rVV10 single point with band energies, 3 runs (14 atoms, 24 k-points): from 6 s (bands at 22 k-points) to 14 s (bands at 81 k-points) on 16 vCPUs (AMD EPYC), summing to 30 s.", "r²SCAN+rVV10+SOC single point with band energies (14 atoms, 3×3×3 k-mesh, bands at 14 k-points): 16 s on 16 vCPUs (AMD EPYC).", "Together these used 20 vCPU-minutes."]}}